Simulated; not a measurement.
{"material": "amorphous Ta₅₄Te₄₆ oxide", "family": "optical oxide films and glasses", "design": {"base": "Ta", "second": "Te", "second_percent": 46, "third": null, "third_percent": 0, "fourth": null, "fourth_percent": 0}, "nominal_atomic_percent": {"O": 69.42, "Ta": 16.51, "Te": 14.07}, "method": "One cell of this glass, which learned potentials quenched from the melt and DFT then relaxed. One cell's values scatter about the glass's. Springs kept the hot anions from pairing. So fast a quench leaves more disorder than a real glass has, and the composition may really crystallise or unmix. VASP then calculated the cells in r²SCAN+rVV10 at one k-point, without spin. A cell counts as relaxed if no force is over 0.15 eV/Å. A learned potential proposes how the ions follow a strain or a field, and directions in which it slides are pinned. That can leave one cell's modulus a fifth too high. The moduli are Voigt's averages, an upper bound. Neighbours are counted within 1.32 times the cation's usual distance to its three nearest anions, and their means are over the cations. The mean bond length averages each kind of bond's median. The formation energy is from the elements' crystals and molecules, whose runs had their own cutoff and k-meshes, with no correction. The electrons' responses are plain r²SCAN's. The spectrum is of independent electrons on a finer mesh, with the empty bands raised by HSE06's shift. Tauc's line is fitted where α is 30,000 to 200,000 per cm, and no gap is given where it ends well below the cells' lowest transitions. The index is at 633 nm, from ε∞ in a finite field, with that spectrum's dispersion.", "check_against_measurements": {"summary": "Against measurements on dense films and bulk glasses of oxides and oxynitrides, this method's mean error, and its root-mean-square error in a change, were: density 1% low and 5% (45 cases); Young's modulus 18% low and 21% (29 cases); index 1% high and 3% (34 cases); dielectric constant κ 3% low and 37% (76 cases); Tauc gap 13% low and 23% (31 cases, and 1 with no value). Over amorphous materials of all sorts, they were 1% high and 2% for 50 bond lengths, and 1% high and 13% for 53 coordination numbers. No formation energy or thermal conductivity was compared.", "properties": {"density": {"bar": "met", "least_change_taken_as_resolved": "12%"}, "Young's modulus": {"bar": "missed, with an error in a change of 21% (23% among films), against a bar of 11% and 64% for predicting no change", "least_change_taken_as_resolved": "26%"}, "refractive index": {"bar": "missed, with an error in a change of 4.1% among films, against a bar of 3.5% and 19% for predicting no change", "least_change_taken_as_resolved": "7%"}, "dielectric constant κ": {"bar": "missed, with an error in a change of 37% (45% among films), against a bar of 15% and 90% for predicting no change", "least_change_taken_as_resolved": "57%"}, "Tauc gap": {"bar": "missed, with an error in a change of 23%, against a bar of 9% and 39% for predicting no change", "least_change_taken_as_resolved": "26%"}, "mean bond length": {"bar": "missed, with an error in a change of 2.7% among films, against a bar of 2% and 22% for predicting no change", "least_change_taken_as_resolved": "4%"}, "mean coordination number": {"bar": "missed, with an error in a change of 13% (15% among films), against a bar of 10% and 69% for predicting no change", "least_change_taken_as_resolved": "17%"}}}, "atoms_in_the_cell": {"O": 68, "Ta": 16, "Te": 14}, "density_g_per_cm3": 6.425, "youngs_modulus_gpa": 67.337, "mean_coordination": 4.833, "mean_bond_length_angstrom": 1.947, "formation_energy_ev_per_atom": -2.194, "static_dielectric_constant": 20.457, "refractive_index": 2.103, "tauc_gap_ev": 4.017, "bulk_modulus_gpa": 41.862, "shear_modulus_gpa": 27.331, "electronic_dielectric_constant": 4.213, "hse06_gap_between_levels_at_gamma_ev": 4.092, "failures": [], "structure_from_the_learned_potential": {"cubic_cell_side_angstrom": 11.439, "positions_angstrom": {"O": [[7.423, 10.072, 10.559], [2.287, 0.203, 6.008], [6.737, 0.947, 2.932], [8.631, 9.911, 2.055], [5.497, 3.116, 7.263], [5.484, 8.45, 8.88], [8.278, 6.276, 5.352], [6.373, 0.285, 8.632], [6.467, 5.378, 8.637], [8.345, 1.654, 10.399], [9.223, 3.836, 4.678], [1.196, 4.486, 9.609], [8.071, 7.551, 7.827], [9.193, 0.168, 8.266], [6.016, 11.417, 5.947], [4.892, 10.337, 10.745], [2.009, 7.014, 10.357], [0.999, 2.849, 7.678], [7.925, 1.923, 6.551], [4.123, 4.726, 10.675], [3.386, 6.641, 4.984], [3.027, 3.368, 5.205], [1.368, 8.202, 6.154], [0.661, 7.439, 1.083], [3.069, 8.284, 2.5], [4.462, 7.603, 11.36], [2.788, 5.771, 1.28], [4.054, 2.336, 0.607], [3.794, 9.185, 5.212], [8.353, 4.578, 10.84], [1.77, 0.551, 0.338], [1.385, 9.877, 4.032], [11.232, 10.605, 6.302], [7.392, 7.265, 10.564], [10.022, 8.107, 5.919], [7.73, 3.598, 2.51], [11.254, 8.794, 10.286], [10.508, 11.379, 3.781], [6.13, 3.036, 9.957], [10.167, 11.334, 11.423], [0.139, 10.18, 1.559], [5.814, 4.502, 1.228], [6.674, 6.383, 3.013], [1.038, 6.906, 3.664], [9.997, 6.074, 2.935], [8.237, 10.059, 6.35], [1.771, 1.011, 3.22], [4.011, 5.366, 7.686], [4.267, 11.383, 2.064], [4.141, 10.409, 7.555], [0.126, 6.618, 8.463], [0.353, 11.398, 9.554], [10.231, 4.701, 7.023], [0.413, 1.945, 5.079], [2.341, 3.096, 2.122], [6.351, 8.683, 1.354], [9.258, 1.508, 1.948], [5.573, 5.054, 5.312], [6.627, 3.067, 4.592], [4.248, 0.856, 4.46], [4.316, 4.419, 3.089], [6.056, 8.33, 6.238], [10.868, 2.51, 9.754], [7.648, 8.613, 4.066], [2.262, 9.412, 11.393], [1.653, 5.25, 6.395], [3.432, 2.837, 8.842], [0.531, 4.314, 3.777]], "Ta": [[3.68, 5.09, 5.873], [5.94, 8.59, 10.666], [4.797, 4.112, 9.034], [2.767, 7.686, 0.694], [0.659, 10.35, 11.164], [0.708, 11.436, 4.878], [9.967, 11.117, 2.0], [10.017, 0.884, 9.787], [6.182, 4.652, 3.243], [2.897, 1.178, 1.616], [0.502, 4.814, 7.723], [7.957, 8.163, 5.981], [1.64, 2.885, 4.039], [2.36, 8.267, 4.284], [7.585, 0.194, 7.162], [3.907, 4.235, 1.141]], "Te": [[7.384, 3.126, 11.412], [0.157, 6.914, 10.43], [10.008, 5.507, 5.01], [1.505, 2.586, 9.473], [7.011, 3.758, 6.37], [8.353, 2.166, 3.607], [0.342, 5.834, 2.281], [4.38, 8.565, 7.074], [5.492, 11.125, 3.592], [7.811, 7.977, 2.277], [11.318, 8.844, 7.073], [8.089, 6.149, 9.189], [6.3, 0.141, 10.554], [4.105, 0.622, 6.458]]}}, "structure_relaxed_by_dft": {"cubic_cell_side_angstrom": 11.424, "positions_angstrom": {"O": [[7.423, 10.081, 10.529], [2.305, 0.173, 5.981], [6.705, 0.984, 2.933], [8.555, 9.933, 2.08], [5.5, 3.127, 7.272], [5.476, 8.43, 8.839], [8.278, 6.227, 5.29], [6.362, 0.297, 8.619], [6.434, 5.383, 8.674], [8.313, 1.64, 10.384], [9.294, 3.792, 4.638], [1.212, 4.493, 9.603], [8.063, 7.466, 7.787], [9.181, 0.176, 8.239], [6.003, 11.42, 5.93], [4.893, 10.322, 10.696], [1.999, 7.008, 10.331], [1.017, 2.847, 7.684], [7.905, 1.946, 6.572], [4.116, 4.734, 10.675], [3.388, 6.665, 5.011], [3.065, 3.34, 5.233], [1.336, 8.2, 6.114], [0.661, 7.416, 1.074], [3.089, 8.269, 2.485], [4.464, 7.589, 11.33], [2.759, 5.759, 1.29], [3.995, 2.334, 0.557], [3.799, 9.197, 5.197], [8.315, 4.567, 10.851], [1.705, 0.544, 0.358], [1.399, 9.875, 4.001], [11.207, 10.573, 6.285], [7.409, 7.279, 10.518], [9.998, 8.096, 5.891], [7.726, 3.611, 2.546], [11.226, 8.76, 10.272], [10.495, 11.359, 3.778], [6.122, 3.027, 9.985], [10.168, 11.377, 0.007], [0.077, 10.1, 1.558], [5.808, 4.446, 1.244], [6.676, 6.398, 2.948], [1.054, 6.899, 3.643], [10.002, 6.085, 2.937], [8.183, 10.005, 6.367], [1.761, 1.011, 3.225], [3.998, 5.358, 7.688], [4.279, 11.387, 2.066], [4.167, 10.396, 7.52], [0.129, 6.609, 8.447], [0.336, 11.368, 9.528], [10.202, 4.682, 7.014], [0.415, 1.941, 5.087], [2.367, 3.078, 2.142], [6.348, 8.667, 1.33], [9.272, 1.55, 1.973], [5.581, 5.07, 5.315], [6.63, 3.081, 4.617], [4.259, 0.874, 4.46], [4.299, 4.454, 3.106], [6.029, 8.266, 6.216], [10.844, 2.542, 9.752], [7.623, 8.578, 4.048], [2.258, 9.404, 11.388], [1.642, 5.229, 6.364], [3.429, 2.823, 8.85], [0.572, 4.317, 3.774]], "Ta": [[3.676, 5.086, 5.874], [5.93, 8.591, 10.629], [4.804, 4.113, 9.045], [2.766, 7.668, 0.681], [0.637, 10.322, 11.154], [0.709, 11.418, 4.87], [9.933, 11.106, 2.002], [10.014, 0.904, 9.765], [6.175, 4.677, 3.273], [2.879, 1.166, 1.606], [0.492, 4.794, 7.701], [7.934, 8.121, 5.955], [1.665, 2.878, 4.058], [2.37, 8.264, 4.263], [7.576, 0.191, 7.158], [3.894, 4.22, 1.151]], "Te": [[7.37, 3.112, 0.016], [0.154, 6.883, 10.407], [10.013, 5.485, 4.984], [1.527, 2.608, 9.482], [7.014, 3.749, 6.384], [8.361, 2.172, 3.614], [0.356, 5.824, 2.275], [4.363, 8.552, 7.053], [5.494, 11.125, 3.589], [7.808, 7.983, 2.256], [11.288, 8.82, 7.052], [8.077, 6.121, 9.181], [6.298, 0.153, 10.538], [4.101, 0.63, 6.448]]}}, "run_times": ["melt and quench on the learned potential PET-MAD-S 1.6 (with VASP's single points, to correct its pressure), 6 runs (98 to 102 atoms): 7,893 to 13,219 s each on 4 vCPUs (AMD EPYC).", "r²SCAN+rVV10 relaxation in VASP, 6 runs (98 to 102 atoms): 447 to 3,030 s each on 16 vCPUs (AMD EPYC, Intel Xeon).", "r²SCAN response to a field in VASP, 4 runs (98 atoms): 1,472 to 3,178 s each on 16 vCPUs (AMD EPYC, Intel Xeon).", "r²SCAN+rVV10 force constants in VASP, 4 runs (98 atoms): 429 to 868 s each on 16 vCPUs (AMD EPYC).", "r²SCAN+rVV10 elastic constants in VASP, 6 runs (98 to 102 atoms): 979 to 2,242 s each on 16 vCPUs (AMD EPYC).", "HSE06 levels in VASP, 4 runs (98 atoms): 263 to 427 s each on 16 vCPUs (AMD EPYC, Intel Xeon).", "r²SCAN optical spectrum in VASP, 4 runs (98 atoms): 361 to 1,068 s each on 16 vCPUs (AMD EPYC, Intel Xeon).", "r²SCAN response to a field in VASP (again, by damped steps, as the Born charges had missed their sum rule) (98 atoms): 4,569 s on 16 vCPUs (AMD EPYC)."]}